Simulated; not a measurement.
{"formula": "Li3P7", "space_group": "P2_12_12_1", "property": "Seebeck coefficient against doping and temperature", "of": {"carriers": "holes"}, "method": {"name": "Boltzmann equation at a constant relaxation time, on r²SCAN's bands with spin–orbit coupling", "program": "The DFT code and BoltzTraP2 26.3.1", "known_error": "In our only tests with gaps over 1 eV in r²SCAN, on three oxides and TiCoSb, whose gaps reach 2.2 eV, it fell short of all 14 measured coefficients, typically by a third. Our checks add no k-points between the lines that a note describes, so a value can occasionally be off by several times what they show, above all where many bands cross near an edge, as in a supercell."}, "notes": ["Each mass is that of one parabolic band with as many holes and the same conductivity or Seebeck coefficient.", "The values without an axis are for grains of all orientations side by side.", "While one sign of carrier conducts, the coefficient depends on how the relaxation time changes with energy, and not on its length. The second set of values has scattering in proportion to the density of states, which in doped crystals missed measurements by more, nearly always falling short, and sometimes had the wrong sign.", "The highest power factor is sought among the dopings of 10¹⁷ to 10²¹ per cm³ that give the coefficient the carriers' own sign, and leave the Fermi level within 0.5 eV of the gap.", "Doping only moves the Fermi level in the static crystal's bands, which is crude at 10²¹ per cm³. Phonon drag and polarons are left out, and whether the crystal can be so doped or so heated isn't calculated.", "The remaining notes are on the crystal's structure and ground state.", "The gap in r²SCAN is typically 20 to 30% too narrow, by our tests."], "values": {"net_doping_per_cm3": [1e+18, 1e+19, 1e+20, 1e+21], "seebeck_coefficient_microvolt_per_K": {"300 K": [580, 382, 193, 50], "600 K": [662, 464, 268, 90], "900 K": [703, 505, 308, 119]}, "seebeck_coefficient_with_scattering_by_density_of_states_microvolt_per_K": {"300 K": [533, 337, 152, 19], "600 K": [615, 417, 223, 60], "900 K": [662, 463, 267, 87]}, "seebeck_coefficient_by_axis_microvolt_per_K": {"a": {"300 K": [582, 385, 196, 65], "600 K": [674, 476, 281, 105], "900 K": [715, 517, 320, 127]}, "b": {"300 K": [577, 380, 191, 31], "600 K": [648, 450, 253, 65], "900 K": [685, 486, 288, 97]}, "c": {"300 K": [577, 380, 188, null], "600 K": [642, 444, 246, 56], "900 K": [683, 485, 288, 106]}}, "conductivity_over_relaxation_time_1e18_per_ohm_m_s": {"300 K": [0.016, 0.16, 1.5, 13], "600 K": [0.014, 0.14, 1.4, 11], "900 K": [0.012, 0.12, 1.2, 10]}, "conductivity_over_relaxation_time_by_axis_1e18_per_ohm_m_s": {"a": {"300 K": [0.026, 0.26, 2.6, 24], "600 K": [0.025, 0.25, 2.5, 23], "900 K": [0.023, 0.23, 2.3, 21]}, "b": {"300 K": [0.0095, 0.095, 0.94, 6.8], "600 K": [0.0081, 0.081, 0.79, 5.6], "900 K": [0.0065, 0.065, 0.64, 4.7]}, "c": {"300 K": [0.011, 0.11, 1.1, null], "600 K": [0.0093, 0.093, 0.9, 5.9], "900 K": [0.0073, 0.073, 0.71, 5.1]}}, "undoped_seebeck_coefficient_microvolt_per_K": {"900 K": null}, "undoped_seebeck_coefficient_with_scattering_by_density_of_states_microvolt_per_K": {"900 K": 625}, "undoped_seebeck_coefficient_by_axis_microvolt_per_K": {"a": {"900 K": 453}, "b": {"900 K": -169}, "c": {"900 K": null}}, "undoped_conductivity_over_relaxation_time_1e18_per_ohm_m_s": {"900 K": 2e-05}, "undoped_conductivity_over_relaxation_time_by_axis_1e18_per_ohm_m_s": {"a": {"900 K": 3.1e-05}, "b": {"900 K": 1.3e-05}, "c": {"900 K": 1.5e-05}}, "undoped_carriers_of_each_sign_per_cm3": {"900 K": 920000000000000.0}, "fermi_level_below_the_valence_band_top_eV": {"300 K": [-0.11, -0.05, 0.02, 0.17], "600 K": [-0.28, -0.16, -0.03, 0.15], "900 K": [-0.46, -0.29, -0.1, 0.13]}, "conductivity_mass_in_electron_masses": {"300 K": [1.8, 1.8, 1.8, 2.2], "600 K": [2.0, 2.0, 2.0, 2.5], "900 K": [2.3, 2.3, 2.3, 2.8]}, "seebeck_mass_in_electron_masses": {"300 K": [2.0, 2.0, 2.0, 1.7], "600 K": [1.8, 1.8, 1.8, 1.6], "900 K": [1.7, 1.7, 1.7, 1.5]}, "highest_power_factor_over_relaxation_time_1e10_W_per_m_K2_s": {"300 K": 6.2, "600 K": 13, "900 K": 17}, "doping_at_that_power_factor_per_cm3": {"300 K": 2e+20, "600 K": 4e+20, "900 K": 5e+20}, "seebeck_coefficient_at_that_power_factor_microvolt_per_K": {"300 K": 140, "600 K": 166, "900 K": 180}, "gap_of_these_bands_eV": 2.08}, "structure": {"cell": {"a": 7.625, "b": 9.831, "c": 10.536}, "sites": [["Li", "4a", 0.0703, 0.0255, 0.0147], ["Li", "4a", 0.0977, 0.801, 0.8093], ["Li", "4a", 0.1508, 0.6929, 0.3161], ["P", "4a", 0.0334, 0.9298, 0.2343], ["P", "4a", 0.0339, 0.9436, 0.566], ["P", "4a", 0.0945, 0.6334, 0.0048], ["P", "4a", 0.1265, 0.2816, 0.0046], ["P", "4a", 0.1366, 0.0483, 0.3882], ["P", "4a", 0.1841, 0.4287, 0.6178], ["P", "4a", 0.218, 0.3747, 0.1805]], "relaxed_in": "r²SCAN", "starting_structure": "a calculated one from the Materials Project"}, "ground_state": {"method": "r²SCAN", "program": "dft", "energy_above_hull_meV_per_atom": 3, "magnetic_order": "none"}, "notes_on_the_results": {"notes": ["The bands have a gap of 2.08 eV, against a gap of 2.08 eV without spin–orbit coupling.", "Within 0.3 eV of their top, the valence bands have maxima at Γ (one valley) and at the zone-boundary point k = (0, 0.5, 0) (one valley, in one spin–orbit branch, 0.12 eV lower). Here k is in the reciprocal axes of the conventional cell. Valleys with a barrier of under 15 meV between them count as one. Where the coupling parts the spins, a valley that is named for a point may lie beside it. Where two bands cross, the interpolation can make the crossing look like a valley.", "The sums count the calculated bands' states within 1.2 eV of the band edges, with BoltzTraP2's limit on the Fermi function's argument (fd._FD_XMAX) set to 60. For the second set, our script finds the mean squared velocity at each energy in bins of 0.005 meV, on up to eight randomly shifted k-meshes.", "BoltzTraP2 interpolated the bands from 298 k-points that symmetry leaves distinct, and misses further points near the edges by about 1 meV. The crystal's lattice planes lie up to 10.5 Å apart, so each k-point near a band edge was put on a line of 12 across the zone, at right angles to those planes. As a check, the sums were repeated with lines of half as many, and with a Fourier series that is smoother from one line to the next, each time with other random shifts. That changes the given tables of Seebeck coefficients and conductivities by 5% or less, with a coefficient's size taken as at least 86 μV/K and at most 500. Any that it changes by over 5%, or doesn't give, is null, as is an axis's coefficient wherever its conductivity is. So is any mass or power factor that rests on one, or itself changes by over 10%, or whose best doping isn't settled.", "The undoped values hang on the gap, and the coefficient above all on the assumption that electrons and holes have the same relaxation time. At 900 K they hold only for a perfect crystal, since a real one's defects can outnumber so few carriers. At 300 and 600 K so few carriers cross the gap that they aren't given."]}, "run_times": {"this_property": ["r²SCAN+SOC single point with band energies, 3 runs (40 atoms, 3×3×3 k-mesh): from 41 s (bands at 31 k-points) to 6.1 min (bands at 89 k-points) on 16 vCPUs, summing to 8.6 min.", "r²SCAN+SOC single point with band energies (40 atoms, 3×3×3 k-mesh, bands at 196 k-points): 11 min on 16 vCPUs (Intel Xeon).", "BoltzTraP2, band interpolation and Boltzmann transport, 3 runs (40 atoms, 56 bands): from 30 s to 40 s (both of those: 298 irreducible k-points) on 4 vCPUs (AMD EPYC), summing to 1.8 min.", "BoltzTraP2, band interpolation and search for valleys (40 atoms, 56 bands, 108 irreducible k-points): 2 s on 4 vCPUs (AMD EPYC).", "Together these used 5.2 vCPU-hours."]}}